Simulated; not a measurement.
{"formula": "C4H2Cl2N2", "space_group": "P2_1/c", "property": "orbital make-up of the electronic states", "method": {"name": "r²SCAN+rVV10, with Löwdin's projections of the states", "program": "our DFT code", "known_error": "In our tests on 61 crystals, our DFT code and VASP agreed within 0.05 eV on a centre and 1 point on a share nine times in ten, but another choice of orbitals often changes a share by 10 to 60% of itself, and typically moves a centre by 0.1 eV, or by 0.3 for an early metal's d and 0.7 for a metal's p."}, "notes": ["Our DFT code projects the states on free atoms' orbitals, made orthogonal by Löwdin's method, and our own script averages over energy, so counts and shares are approximate.", "A shell's centre is the mean energy of the middle 80% of its filled states, over all its element's atoms, and its marks are the means around their 10% and 90% points. Its count includes its share of the bonds, so a formally empty shell has one too.", "What a shell has below the lowest energy that is counted, as in the 2s bands of N, O and F, is left out, so its count can be short.", "Energies are from the valence-band top, and states are counted down to −12 eV. A shell may have gaps between its marks, so its centre is a mean and needn't be a level. Weight in a distant band can pull a mark far out, and the centre too.", "The shares of the highest filled and the lowest empty state are means over any states that are degenerate with them. Those within 0.3 eV can differ, since a flatter band nearby can outweigh that state.", "The rest of the states lies in shells that aren't named, such as most elements' outer s, or in no orbital, as between the atoms.", "The remaining notes are on the crystal's structure and ground state.", "In a crystal of molecules, the gap in r²SCAN+rVV10 was typically 35 to 45% narrower than by G₀W₀ in our tests."], "values": {"filled_shells": {"C 2p": {"electrons_per_atom": 2.5, "centre_eV": -4.9, "lower_mark_eV": -9.2, "upper_mark_eV": -0.9}, "H 1s": {"electrons_per_atom": 0.7, "centre_eV": -5.47, "lower_mark_eV": -9.6, "upper_mark_eV": -2.7}, "N 2p": {"electrons_per_atom": 3.7, "centre_eV": -3.5, "lower_mark_eV": -9.9, "upper_mark_eV": -0.2}, "Cl 3p": {"electrons_per_atom": 5.0, "centre_eV": -2.47, "lower_mark_eV": -5.9, "upper_mark_eV": -0.9}}, "shares_within_0.3_eV_of_the_valence_band_top_percent": {"N 2p": 47, "C 2p": 26, "Cl 3p": 18, "H 1s": 1, "the rest": 8}, "shares_within_0.3_eV_of_the_conduction_band_bottom_percent": {"C 2p": 58, "N 2p": 32, "Cl 3p": 4, "the rest": 6}, "shares_of_the_highest_filled_state_percent": {"N 2p": 56, "C 2p": 18, "Cl 3p": 13, "H 1s": 1, "the rest": 11}, "shares_of_the_lowest_empty_state_percent": {"C 2p": 58, "N 2p": 30, "Cl 3p": 5, "the rest": 7}}, "structure": {"cell": {"a": 7.415, "b": 10.594, "c": 6.897, "beta": 90.76}, "sites": [["C", "4e", 0.0429, 0.1463, 0.2502], ["C", "4e", 0.1012, 0.0252, 0.2949], ["C", "4e", 0.2713, 0.0174, 0.3801], ["C", "4e", 0.3016, 0.2276, 0.3621], ["H", "4e", 0.0186, 0.5574, 0.767], ["H", "4e", 0.3295, 0.5722, 0.9242], ["N", "4e", 0.1409, 0.2511, 0.782], ["N", "4e", 0.3742, 0.1192, 0.4141], ["Cl", "4e", 0.1691, 0.6692, 0.3501], ["Cl", "4e", 0.431, 0.139, 0.9062]], "relaxed_in": "r²SCAN+rVV10", "starting_structure": "a measured one from the Crystallography Open Database"}, "ground_state": {"method": "r²SCAN+rVV10", "program": "our DFT code", "energy_above_hull_meV_per_atom": 240, "magnetic_order": "none"}, "notes_on_the_results": {"notes": ["The remaining notes are on the crystal's structure and ground state.", "Its volume ends 7% smaller than in the measured structure from which it began. The calculation leaves out thermal and zero-point expansion."]}, "run_times": {"this_property": ["Our DFT code, r²SCAN+rVV10 single point with density of states (40 atoms, 48 k-points, 384-point k-mesh for the density of states): 2.6 min on 16 vCPUs (Intel Xeon)."]}}